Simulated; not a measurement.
{"formula": "Rb3LiCe2O6", "space_group": "C2/m", "property": "relaxed structure and formation energy", "method": {"name": "r²SCAN", "program": "dft", "known_error": "On oxides and halides in our tests, it missed measured formation enthalpies by 0.07 eV per atom and volumes by 1% on average. Its competing phases and elements may have used any of our builds. Put on one zero, their energies agreed within 0.13 meV per atom in nine of ten, but about one magnetic run in fifty ended in another state."}, "notes": ["A learned potential took the relaxation's first steps, and DFT finished it. No distortion of lower symmetry was looked for, except any that an order of spins or orbitals brings, so the crystal may be unstable against one.", "The hull is built from a list of measured and predicted phases of these elements, in the same method. Most of those were relaxed by a learned potential and then loosely by DFT, which in a few left the potential's cell as it was.", "A label such as Rb1 counts that element's sites, in the structure's order.", "The formation energy is relative to bcc Rb, bcc Li, fcc Ce and O₂ molecules.", "Our list of phases has no other structure of this formula, so none was compared.", "The gap in r²SCAN is typically 20 to 30% too narrow, by our tests."], "structure": {"cell": {"a": 6.075, "b": 10.652, "c": 6.748, "beta": 106.84}, "sites": [["Rb", "2a", 0, 0, 0], ["Rb", "4g", 0, 0.3441, 0], ["Li", "2d", 0, 0.5, 0.5], ["Ce", "4h", 0, 0.1664, 0.5], ["O", "4i", 0.2032, 0, 0.6736], ["O", "8j", 0.243, 0.3172, 0.684]], "relaxed_in": "r²SCAN", "before_relaxation": {"source": "a calculated one from the Alexandria database", "space_group": "C2/m", "cell": {"a": 6.121, "b": 10.762, "c": 6.794, "beta": 106.75}, "sites": [["Rb", "2a", 0, 0, 0], ["Rb", "4g", 0, 0.3435, 0], ["Li", "2d", 0, 0.5, 0.5], ["Ce", "4h", 0, 0.1662, 0.5], ["O", "4i", 0.2017, 0, 0.673], ["O", "8j", 0.244, 0.3165, 0.6832]]}}, "values": {"formation_energy_eV_per_atom": -2.593, "energy_above_hull_meV_per_atom": 49, "cohesive_energy_eV_per_atom": 4.99, "band_gap_eV": 2.64, "gap_is_direct": false, "least_direct_gap_eV": 2.67, "density_g_per_cm3": 5.08, "volume_Å3_per_atom": 17.41, "magnetic_order": "none", "dimensions_of_bonding": 3, "is_polar": false, "nearest_neighbours_Å": {"Ce–O": 2.27, "Li–O": 2.42, "Rb–O": 2.82}, "neighbours": {"Rb1": "6 O (2 at 2.82 and 4 at 2.97 Å)", "Rb2": "6 O (2 at 2.83, 2 at 2.93 and 2 at 2.94 Å)", "Li": "6 O (2 at 2.42 and 4 at 2.54 Å) [LiO₆ octahedron, angles 80 to 100°]", "Ce": "6 O (2 at 2.27, 2 at 2.28 and 2 at 2.29 Å) [CeO₆ octahedron, angles 78 to 98°]", "O1": "2 Ce at 2.28 Å, 1 Li at 2.42 Å and 3 Rb (1 at 2.82 and 2 at 2.93 Å)", "O2": "2 Ce at 2.27 and 2.29 Å (101° apart), 1 Li at 2.54 Å and 3 Rb (1 at 2.83, 1 at 2.94 and 1 at 2.97 Å)"}, "shortest_distances_of_other_pairs_Å": {"Rb–Rb": 3.32, "Li–Ce": 3.52, "Ce–Ce": 3.52, "Rb–Li": 3.76, "Rb–Ce": 3.81}, "lowest_mixture_of_other_formulas": [{"formula": "Rb2CeO3", "space_group": "C2/m", "share_of_atoms": 0.5, "formation_energy_eV_per_atom": -2.564, "structure_is_from": "the Materials Project"}, {"formula": "RbLiCeO3", "space_group": "Cmcm", "share_of_atoms": 0.5, "formation_energy_eV_per_atom": -2.722, "structure_is_from": "Alexandria"}], "energy_above_that_mixture_meV_per_atom": 49}, "notes_on_the_results": {"notes": ["Through its 6 O, Li shares edges with 6 Ce. Through its 6 O, Ce shares edges with 3 Li and 3 Ce. That count leaves out Rb.", "No moments survive from a start with parallel spins.", "The band gap is indirect, from a point near k = (0.4, 1, −0.24) to the zone-boundary point k = (0, 0, 0.5). The least direct gap lies at the zone-boundary point k = (0, 0, 0.5). Here k is in the reciprocal axes of the conventional cell."]}, "run_times": {"relaxation_and_ground_state": ["The learned potential PET-MAD, first guess at the structure, which DFT may not use (12 atoms): 12 s on 4 vCPUs (Intel Xeon).", "r²SCAN single point, 2 runs (12 atoms): 9 s (45 k-points, spin-polarised) and 27 s (192 k-points) on 4 vCPUs (Intel Xeon).", "r²SCAN relaxation (12 atoms, 45 k-points, 5 steps): 10 s on 4 vCPUs (Intel Xeon).", "r²SCAN single point with band energies (12 atoms, 45 k-points, bands at 119 k-points): 9 s on 16 vCPUs (Intel Xeon).", "r²SCAN single point with band energies, 2 runs (12 atoms, 45 k-points): 11 s (bands at 28 k-points) and 11 s (bands at 17 k-points) on 4 vCPUs (Intel Xeon).", "Together these used 7.7 vCPU-minutes."]}}